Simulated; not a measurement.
{"formula": "NaTlMnCl5", "space_group": "C2/c", "property": "orbital make-up of the electronic states", "method": {"name": "r²SCAN+U+rVV10 (U = 1.7 eV on Mn), with Löwdin's projections of the states", "program": "our DFT code", "known_error": "In our tests on eleven compounds of Cr to Ni, VASP's U, which acts on other orbitals than our DFT code's, gave the d states 1 to 9 points more of the valence edge, in one made the lowest empty state another band's, and moved the d states' centre up by up to 0.4 eV and the anion's p down by up to 0.6 in the five where those were compared, while another choice of orbitals often changes a share by 10 to 60% of itself."}, "notes": ["Our DFT code projects the states on free atoms' orbitals, made orthogonal by Löwdin's method, and our own script averages over energy, so counts and shares are approximate.", "A shell's centre is the mean energy of the middle 80% of its filled states, over all its element's atoms, and its marks are the means around their 10% and 90% points. Its count includes its share of the bonds, so a formally empty shell has one too.", "Energies are from the valence-band top, and states are counted down to −12 eV, or −17 for Tl 6s, Tl 6p and Cl 3p. A shell may have gaps between its marks, so its centre is a mean and needn't be a level. Weight in a distant band can pull a mark far out, and the centre too.", "The U lowers the filled states of the shell that it acts on and raises the empty ones, so these figures depend on its size.", "The shares of the highest filled and the lowest empty state are means over any states that are degenerate with them. Those within 0.3 eV can differ, since a flatter band nearby can outweigh that state.", "The rest of the states lies in shells that aren't named, such as most elements' outer s, or in no orbital, as between the atoms. Most metals' empty p shells aren't projected on, so their neighbours' counts and shares take in part of that weight.", "These states are calculated without spin–orbit coupling, which would split Tl 6p.", "The remaining notes are on the crystal's structure and ground state.", "In our tests on five chlorides and bromides, the gap in r²SCAN with a U was up to 1.5 eV too narrow.", "r²SCAN+U+rVV10 can choose the wrong magnetic order, or give one to a crystal that really has none."], "caution": "The crystal's structure or ground state is in some doubt; see the notes after the results.", "values": {"filled_shells": {"Tl 6s": {"electrons_per_atom": 1.9, "centre_eV": -2.8, "lower_mark_eV": -4.4, "upper_mark_eV": -0.2}, "Tl 6p": {"electrons_per_atom": 0.7, "centre_eV": null, "lower_mark_eV": null, "upper_mark_eV": -0.7}, "Mn 3d": {"electrons_per_atom": 5.1, "centre_eV": -3.68, "lower_mark_eV": -4.6, "upper_mark_eV": -1.2}, "Cl 3p": {"electrons_per_atom": 5.5, "centre_eV": -1.87, "lower_mark_eV": -3.8, "upper_mark_eV": -0.5}}, "shares_within_0.3_eV_of_the_valence_band_top_percent": {"Cl 3p": 70, "Tl 6s": 22, "Mn 3d": 3, "Tl 6p": 2, "the rest": 2}, "shares_within_0.3_eV_of_the_conduction_band_bottom_percent": {"Cl 3p": 60, "Mn 3d": 35, "Tl 6s": 2, "Tl 6p": 1, "the rest": 3}, "shares_of_the_highest_filled_state_percent": {"Cl 3p": 68, "Tl 6s": 28, "Mn 3d": 3, "Tl 6p": 1, "the rest": 1}, "shares_of_the_lowest_empty_state_percent": {"Cl 3p": 55, "Mn 3d": 37, "Tl 6p": 3, "Tl 6s": 1, "the rest": 4}, "other_spins_edge_below_the_valence_band_top_eV": 0.2, "other_spins_edge_above_the_conduction_band_bottom_eV": 2.87, "top_and_bottom_have_opposite_spins": false}, "structure": {"cell": {"a": 8.305, "b": 12.971, "c": 9.315, "beta": 119.04}, "sites": [["Na", "4a", 0, 0, 0], ["Tl", "4e", 0, 0.32, 0.25], ["Mn", "4e", 0, 0.669, 0.25], ["Cl", "4e", 0, 0.0945, 0.25], ["Cl", "8f", 0.0659, 0.2171, 0.6023], ["Cl", "8f", 0.151, 0.4434, 0.9525]], "relaxed_in": "r²SCAN+U+rVV10 (U = 1.7 eV on Mn)", "starting_structure": "a calculated one from the Alexandria database"}, "ground_state": {"method": "r²SCAN+U+rVV10", "program": "our DFT code", "energy_above_hull_meV_per_atom": 158, "magnetic_order": "ferromagnetic", "kind_of_order_is_decided_in_this_method": false}, "notes_on_the_results": {"notes": ["Part of Tl 6p lies far down, among the s bands, which pull its lower mark down to −14.5 eV, and can pull its centre too, which comes out at −4.55 eV, so neither is given as a value.", "The remaining notes are on the crystal's structure and ground state.", "The magnetic order is undecided, since the lowest states are too close to rank with confidence.", "The gap depends on the order: in r²SCAN+U+rVV10 and on the same k-points, another state, with opposed spins and no net moment, has a gap that is 0.07 eV wider.", "The electrons with a U may settle in several states, and this is the lowest that a search found in this cell."]}, "run_times": {"this_property": ["Our DFT code, r²SCAN+U+rVV10 single point with density of states (16 atoms, 100 k-points, 567-point k-mesh for the density of states, spin-polarised): 3.1 min on 16 vCPUs (Intel Xeon)."]}}